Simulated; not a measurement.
{"formula": "Ag2In2SeS3", "space_group": "C2", "property": "band gap", "method": {"name": "HSE06, without phonons or spin–orbit coupling, but for the values that name the coupling", "program": "dft", "known_error": "In our tests on 80 compounds of Cu or Ag, HSE06 missed the measured gap by 0.35 eV on average, and was usually too narrow."}, "values": {"band_gap_eV": 1.35, "gap_type": "direct", "valence_top_at": "Γ", "conduction_bottom_at": "Γ", "least_direct_gap_eV": 1.35, "band_gap_with_spin_orbit_eV": 1.34}, "structure": {"cell": {"a": 12.831, "b": 5.874, "c": 5.975, "beta": 117.36}, "sites": [["Ag", "4c", 0.1349, 0, 0.865], ["In", "4c", 0.1249, 0.4865, 0.3767], ["Se", "2a", 0, 0.746, 0], ["S", "2b", 0, 0.2497, 0.5], ["S", "4c", 0.2479, 0.2333, 0.2634]], "relaxed_in": "r²SCAN+rVV10", "starting_structure": "a calculated one from the Open Quantum Materials Database"}, "ground_state": {"method": "r²SCAN+rVV10", "program": "dft", "energy_above_hull_meV_per_atom": 7, "band_gap_eV": 0.7, "magnetic_order": "none"}, "notes_on_the_results": {"notes": ["The gap with spin–orbit coupling is HSE06's, less the 0.01 eV that the coupling takes from the gap in r²SCAN on this structure."]}, "run_times": {"this_property": ["HSE06 single point with band energies (8 atoms, 75 k-points, bands at 1 k-point): 54 s on 16 vCPUs (AMD EPYC).", "r²SCAN single point, 2 runs (8 atoms): 13 s (48 k-points) and 44 s (200 k-points) on 4 vCPUs (Intel Xeon).", "r²SCAN single point with band energies (8 atoms, 128 k-points, bands at 194 k-points): 10 s on 16 vCPUs (AMD EPYC).", "r²SCAN single point with band energies (8 atoms, 128 k-points, bands at 5 k-points): 15 s on 4 vCPUs (AMD EPYC).", "r²SCAN+SOC single point with band energies (8 atoms, 75 k-points, with a search for the band edges): 77 s on 16 vCPUs (AMD EPYC).", "Together these used 42 vCPU-minutes.", "Of these, the runs added for a study of the band edges with spin–orbit coupling used 28 vCPU-minutes."]}}